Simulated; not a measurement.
{"formula": "CeSb", "space_group": "Fm-3m", "property": "surface energy and work function", "of": {"face": "(1 1 1)", "termination": "half a plane of Sb, with Ce at 1.86 Å beneath it as cut"}, "method": {"name": "r²SCAN+rVV10 on a slab", "program": "dft"}, "notes": ["The cut leaves half of one plane on each side, and a face that ends in a whole plane can have very different values.", "The cut breaks 16.7 Ce–Sb (3.23 Å) bonds per nm², for the two new faces together.", "The slab is bare and stoichiometric. A learned potential (PET-OMat) chose its cut and starting positions, from which r²SCAN+rVV10 relaxed it.", "The values leave out spin–orbit coupling.", "The remaining notes are on the crystal's structure and ground state.", "r²SCAN leaves the 4f electron of trivalent Ce at the Fermi level, which can make an insulator a metal. A partly filled 4f shell has several states in r²SCAN, and a calculation can end in one that is up to 0.1 eV per atom above the lowest.", "r²SCAN+rVV10 can give a metal moments that are too large, or that the real one lacks, and can choose the wrong order."], "caution": "Some of these results are doubtful; see the notes after them.", "structure": {"cell": {"a": 6.451}, "sites": [["Ce", "4a", 0, 0, 0], ["Sb", "4b", 0.5, 0.5, 0.5]], "relaxed_in": "r²SCAN+rVV10", "starting_structure": "a calculated one from the Materials Project", "slab": {"atoms": 16, "thickness_A": 14.9, "surface_cell": {"a": 4.56, "b": 7.9, "gamma": 90.0}}}, "values": {"surface_energy_J_per_m2": null, "work_function_eV": null}, "ground_state": {"method": "r²SCAN+rVV10", "program": "dft", "energy_above_hull_meV_per_atom": 0, "magnetic_order": "antiferromagnetic", "kind_of_order_is_decided_in_this_method": false}, "notes_on_the_results": {"notes": ["Those differ slightly, which adds to the error of any difference between the runs, and can by itself fail a check.", "The slab, or the cell that it's set against, may not have kept the crystal's state of spins and orbitals. So its figures are unreliable, and none is given as a value.", "The remaining notes are on the crystal's structure and ground state.", "The magnetic order is undecided, since the lowest states are too close to rank with confidence."], "on_the_method": {"known_error": "None applies, since it gives no value."}}, "run_times": {"this_property": ["The learned potential PET-OMat, first guess at the structure, which DFT may not use (4 atoms): 6 s on 4 vCPUs (AMD EPYC).", "The learned potential PET-OMat, screening and relaxations of candidate slabs, 3 runs (at most 96 atoms): from 18 s (1 face) to 66 s (8 faces) on 16 vCPUs, summing to 1.7 min.", "r²SCAN+rVV10 relaxation in a fixed cell, with its SCF unconverged, 2 runs (16 atoms, spin-polarised, cell with vacuum): 9.7 min (32 k-points) and 19 min (40 k-points) on 16 vCPUs (Intel Xeon).", "r²SCAN+rVV10 relaxation in a fixed cell, 2 runs (16 atoms, spin-polarised, cell with vacuum): 20 min (32 k-points, 4 steps) and 28 min (40 k-points, 5 steps) on 32 vCPUs (AMD EPYC).", "r²SCAN+rVV10 relaxation in a fixed cell, 2 runs (spin-polarised, cell with vacuum, 4 steps): 7.1 min (16 atoms, 40 k-points) and 22 min (20 atoms, 25 k-points) on 16 vCPUs.", "r²SCAN+rVV10 single point, 4 runs (spin-polarised, cell with vacuum): from 14 min (16 atoms, 72 k-points) to 50 min (16 atoms, 84 k-points) on 32 vCPUs, summing to 2.2 h.", "r²SCAN+rVV10 single point, 3 runs (spin-polarised): from 41 s (4 atoms, 1,421 k-points) to 72 s (8 atoms, 756 k-points) on 16 vCPUs (Intel Xeon), summing to 2.6 min.", "r²SCAN+rVV10 single point, with its SCF unconverged, 3 runs (spin-polarised, cell with vacuum): from 14 min to 26 min (both of those: 16 atoms, 84 k-points) on 16 vCPUs, summing to 61 min.", "Together these used 130 vCPU-hours.", "These runs were for 4 cuts of its faces together."]}}